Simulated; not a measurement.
{"formula": "V2RhC", "space_group": "P6_3/mmc", "property": "plasma frequency and Fermi velocity", "method": {"name": "r²SCAN", "program": "The DFT code and BoltzTraP2 26.3.1", "known_error": "In our tests on 28 metals, its plasma frequencies missed the measured ones by 13% in the median and were mostly too high, most of all in the magnets Fe and FeSn, at 1.7 and 2.6 times the measured."}, "notes": ["BoltzTraP2 interpolated the bands from 1152 irreducible k-points. The sums over the Fermi surface are at 300 K, without spin–orbit coupling. The plasma frequency is Drude's, unscreened. All electrons are taken to have one mean free path λ, which isn't calculated. Correlations that make electrons heavier are left out."], "values": {"plasma_frequency_eV": 4.46, "rms_fermi_velocity_1e5_m_per_s": 3.36, "resistivity_times_mean_free_path_1e-16_ohm_m2": 9.42, "lowest_plasma_frequency_eV": 3.92, "highest_plasma_frequency_eV": 4.71, "resistivity_times_mean_free_path_along_best_axis_1e-16_ohm_m2": 8.83, "resistivity_times_mean_free_path_along_worst_axis_1e-16_ohm_m2": 10.9}, "structure": {"cell": {"a": 2.854, "c": 12.879}, "sites": [["V", "4f", "1/3", "2/3", 0.5881], ["Rh", "2c", "1/3", "2/3", 0.25], ["C", "2a", 0, 0, 0]], "relaxed_in": "r²SCAN", "starting_structure": "a calculated one, made by putting other elements into a structure from the Materials Project or the Crystallography Open Database and relaxing it with the learned potential PET-OMat"}, "ground_state": {"method": "r²SCAN", "program": "dft", "energy_above_hull_meV_per_atom": 14, "magnetic_order": "none"}, "notes_on_the_results": {"notes": ["The plasma frequency is 4.71 eV in the ab plane and 3.92 along c, with a root mean square of 4.46. On their own k-mesh, these sums have 0.77 states per eV and atom at the Fermi level.", "The resistivity times λ is 8.83 × 10⁻¹⁶ Ω m² in the ab plane and 10.9 along c, with a harmonic mean of 9.42."]}, "run_times": {"this_property": ["r²SCAN single point with band energies, 2 runs (8 atoms, 588 k-points): 14 s (bands at 90 k-points) and 17 s (bands at 168 k-points) on 4 vCPUs (AMD EPYC).", "r²SCAN single point with band energies, 5 runs (8 atoms, 588 k-points): from 9 s (bands at 320 k-points) to 13 s (bands at 1,152 k-points) on 16 vCPUs (AMD EPYC), summing to 54 s.", "BoltzTraP2, band interpolation and Boltzmann transport, 4 runs (8 atoms, 10 bands): from 7 s (90 irreducible k-points) to 15 s (1,152 irreducible k-points) on 4 vCPUs (AMD EPYC), summing to 36 s.", "Together these used 19 vCPU-minutes."]}}